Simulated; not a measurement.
{"formula": "BaSb", "space_group": "P-6m2", "property": "band gap", "method": {"name": "HSE06, without phonons or spin–orbit coupling, but for the values that name the coupling", "program": "dft", "known_error": "In our tests on 27 semiconductors to which it gave under 1 eV, HSE06 missed the measured gap by 0.2 eV on average."}, "notes": ["The change that spin–orbit coupling makes to the gap is from HSE06 made self-consistent with it.", "In our tests on 16 gaps under 4 eV, HSE06 with the coupling was 0.2 eV narrower than measured on average, and it can be 1 eV narrower in an ionic crystal."], "caution": "The crystal's structure or ground state is in some doubt; see the notes after the results.", "structure": {"cell": {"a": 5.434, "c": 6.685}, "sites": [["Ba", "1a", 0, 0, 0], ["Ba", "1d", "1/3", "2/3", 0.5], ["Sb", "2i", "2/3", "1/3", 0.2238]], "relaxed_in": "r²SCAN+rVV10", "starting_structure": "a calculated one from the Alexandria database"}, "values": {"band_gap_eV": 0.63, "gap_type": "indirect", "valence_top_at": "Γ", "conduction_bottom_at": "A", "least_direct_gap_eV": 1.45, "least_direct_gap_at": "A", "band_gap_with_spin_orbit_eV": 0.45, "least_direct_gap_with_spin_orbit_eV": 1.27}, "ground_state": {"method": "r²SCAN+rVV10", "program": "dft", "energy_above_hull_meV_per_atom": 24, "band_gap_eV": 0.34, "band_gap_with_spin_orbit_eV": 0.19, "magnetic_order": "none"}, "notes_on_the_results": {"notes": ["The remaining notes are on the crystal's structure and ground state.", "Another structure of this formula, one from OQMD in space group P-62m, lies 22 meV per atom below the crystal."]}, "run_times": {"this_property": ["HSE06 single point with band energies, 2 runs (4 atoms): 6 s (3×3×3 k-mesh, bands at 1 k-point) and 15 s (100 k-points, bands at 4 k-points) on 16 vCPUs (AMD EPYC).", "HSE06+SOC single point with band energies (4 atoms, 3×3×3 k-mesh, bands at 1 k-point): 26 s on 16 vCPUs (AMD EPYC).", "Together these used 13 vCPU-minutes."]}}